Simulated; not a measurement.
{"formula": "KOsBr6", "space_group": "C2/c", "property": "band gap", "method": {"name": "HSE06, without phonons or spin–orbit coupling", "program": "dft", "known_error": "In our one test on a magnet of a 4d or 5d metal HSE06's gap was about 2 eV wider than the measured one, and in 44 magnetic insulators of 3d metals it missed by 0.7 eV on average."}, "notes": ["Whether the gap is direct is judged in the zone of the magnetic cell, which is twice as large as the crystal's primitive cell and folds its bands.", "Spin–orbit coupling, which is left out, may change this gap.", "The remaining notes are on the crystal's structure and ground state.", "The magnetic orders were compared without spin–orbit coupling, which is strong on Os, and can change which is lowest.", "r²SCAN+rVV10 can choose the wrong magnetic order, or give one to a crystal that really has none."], "caution": "The crystal's structure or ground state is in some doubt; see the notes after the results.", "values": {"band_gap_eV": 1.6, "gap_type": "indirect, but nearly direct", "least_direct_gap_eV": 1.63, "band_gap_with_spin_orbit_eV": null}, "structure": {"cell": {"a": 10.134, "b": 8.699, "c": 11.292, "beta": 95.31}, "sites": [["K", "4e", 0, 0.5124, 0.25], ["Os", "4c", 0.25, 0.25, 0], ["Br", "8f", 0.0255, 0.1758, 0.9197], ["Br", "8f", 0.1846, 0.4763, 0.5088], ["Br", "8f", 0.1893, 0.2054, 0.2052]], "relaxed_in": "r²SCAN+rVV10", "starting_structure": "a calculated one from the Alexandria database"}, "ground_state": {"method": "r²SCAN+rVV10", "program": "dft", "energy_above_hull_meV_per_atom": 0, "band_gap_eV": 0.86, "band_gap_with_spin_orbit_eV": 0.68, "magnetic_order": "antiferromagnetic"}, "notes_on_the_results": {"notes": ["HSE06 with spin–orbit coupling isn't set up here for magnets. The change that the coupling makes in r²SCAN+rVV10 would leave a gap of 1.42 eV, but what it does to this partly filled shell there needn't hold in HSE06.", "The remaining notes are on the crystal's structure and ground state.", "The ground state's band edges weren't searched for again with spin–orbit coupling, so its gap with that may be too wide."]}, "run_times": {"this_property": ["HSE06 single point with band energies (32 atoms, 8 k-points, bands at 5 k-points, spin-polarised): 1.9 min on 32 vCPUs (Intel Xeon)."]}}